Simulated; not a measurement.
{"formula": "La2Ni3IrGe4", "space_group": "P4mm", "property": "relaxed structure and formation energy", "method": {"name": "r²SCAN", "program": "dft", "known_error": "On alloys and other crystals with few anions or none in our tests, it missed measured formation enthalpies by 0.05 eV per atom and volumes by 1.5% on average. Its competing phases and elements may have used any of our builds. Put on one zero, their energies agreed within 0.13 meV per atom in nine of ten, but about one magnetic run in fifty ended in another state."}, "notes": ["A learned potential took the relaxation's first steps, and DFT finished it. No distortion of lower symmetry was looked for, except any that an order of spins or orbitals brings, so the crystal may be unstable against one.", "The values with spin–orbit coupling rest on a further run, with no atom moved. All the others leave it out.", "The hull is built from a list of measured and predicted phases of these elements, in the same method. Most of those were relaxed by a learned potential and then loosely by DFT, which in a few left the potential's cell as it was.", "In our tests the cohesive energies of 22 transition metals missed by 0.4 eV per atom on average, and a compound carries its elements' errors in proportion.", "The states at the Fermi level are averaged over about 0.1 eV.", "A label such as La1 counts that element's sites, in the structure's order.", "The formation energy is relative to double hcp La, ferromagnetic fcc Ni, fcc Ir and diamond Ge.", "Our list of phases has no other structure of this formula, so none was compared."], "values": {"formation_energy_eV_per_atom": -0.724, "energy_above_hull_meV_per_atom": 37, "cohesive_energy_eV_per_atom": 5.17, "band_gap_eV": 0.0, "states_at_fermi_level_per_eV_per_atom": 0.59, "unenhanced_sommerfeld_coefficient_mJ_per_K2_per_mol_of_atoms": 1.4, "density_g_per_cm3": 8.83, "volume_Å3_per_atom": 17.61, "magnetic_order": "none", "formation_energy_with_spin_orbit_eV_per_atom": -0.723, "band_gap_with_spin_orbit_eV": 0.0, "states_at_fermi_level_with_spin_orbit_per_eV_per_atom": 0.6, "dimensions_of_bonding": 3, "is_polar": true, "nearest_neighbours_Å": {"Ni–Ge": 2.42, "Ir–Ge": 2.5, "La–Ge": 3.17, "La–Ni": 3.2}, "neighbours": {"La1": "4 Ni at 3.23 Å, 4 Ir at 3.25 Å and 8 Ge (4 at 3.27 and 4 at 3.32 Å) [1 more Ge at 3.58 Å]", "La2": "8 Ge (4 at 3.17 and 4 at 3.25 Å) and 8 Ni (4 at 3.20 and 4 at 3.24 Å) [1 more Ge at 3.53 Å]", "Ni1": "5 Ge (4 at 2.42 and 1 at 2.43 Å) and 4 La at 3.24 Å", "Ni2": "4 Ge at 2.42 Å, 4 Ni at 3.01 Å and 4 La (2 at 3.20 and 2 at 3.23 Å)", "Ir": "5 Ge (1 at 2.50 and 4 at 2.51 Å) and 4 La at 3.25 Å", "Ge1": "5 Ni (4 at 2.42 and 1 at 2.43 Å) and 4 La at 3.25 Å [1 more La at 3.58 Å]", "Ge2": "4 Ni at 2.42 Å, 1 Ir at 2.50 Å and 4 La at 3.27 Å [1 more La at 3.53 Å]", "Ge3": "2 Ni at 2.42 Å, 2 Ir at 2.51 Å, 4 Ge at 3.01 Å and 4 La (2 at 3.17 and 2 at 3.32 Å)"}, "shortest_distances_of_other_pairs_Å": {"Ni–Ir": 3.9}, "lowest_mixture_of_other_formulas": [{"formula": "LaNi2Ge2", "space_group": "I4/mmm", "share_of_atoms": 0.5, "formation_energy_eV_per_atom": -0.701, "structure_is_from": "the Materials Project"}, {"formula": "LaNiIrGe2", "space_group": "P4/nmm", "share_of_atoms": 0.5, "formation_energy_eV_per_atom": -0.821, "structure_is_by_analogy": true}], "energy_above_that_mixture_meV_per_atom": 37}, "structure": {"cell": {"a": 4.259, "c": 9.709}, "sites": [["La", "1a", 0, 0, 0], ["La", "1b", 0.5, 0.5, 0.4952], ["Ni", "1a", 0, 0, 0.6191], ["Ni", "2c", 0.5, 0, 0.2495], ["Ir", "1b", 0.5, 0.5, 0.8738], ["Ge", "1a", 0, 0, 0.3684], ["Ge", "1b", 0.5, 0.5, 0.1312], ["Ge", "2c", 0.5, 0, 0.7374]], "relaxed_in": "r²SCAN", "before_relaxation": {"source": "a calculated one, made by putting other elements into a structure from the Materials Project or the Crystallography Open Database and relaxing it with the learned potential PET-OMat", "space_group": "P4mm", "cell": {"a": 4.299, "c": 9.661}, "sites": [["La", "1a", 0, 0, 0], ["La", "1b", 0.5, 0.5, 0.4919], ["Ni", "1a", 0, 0, 0.6196], ["Ni", "2c", 0.5, 0, 0.25], ["Ir", "1b", 0.5, 0.5, 0.8739], ["Ge", "1a", 0, 0, 0.3697], ["Ge", "1b", 0.5, 0.5, 0.1304], ["Ge", "2c", 0.5, 0, 0.7371]]}}, "notes_on_the_results": {"notes": ["No lower state came from starting with parallel or opposed spins. The first, coarse run had moments, which died in the relaxation."]}, "run_times": {"relaxation_and_ground_state": ["The learned potential PET-OMat, first guess at the structure, which DFT may not use (10 atoms): 10 s on 4 vCPUs (AMD EPYC).", "r²SCAN single point, 10 runs: from 9 s (10 atoms, 192 k-points, light settings) to 60 s (20 atoms, 98 k-points, spin-polarised, light settings) on 4 vCPUs, summing to 4.5 min.", "r²SCAN single point, 2 runs (20 atoms, spin-polarised, light settings): 31 s (100 k-points) and 33 s (96 k-points) on 16 vCPUs (AMD EPYC).", "r²SCAN relaxation, 2 runs (10 atoms, 216 k-points, spin-polarised, 4 steps): 33 to 37 s each on 4 vCPUs.", "r²SCAN single point with band energies (10 atoms, 256 k-points, bands at 126 k-points): 59 s on 4 vCPUs (Intel Xeon Platinum 8375C).", "r²SCAN single point with density of states (10 atoms, 147 k-points, 1,176-point k-mesh for the density of states): 22 s on 4 vCPUs (Intel Xeon 6975P-C).", "r²SCAN+SOC single point with density of states (10 atoms, 147 k-points, 1,176-point k-mesh for the density of states): 54 s on 16 vCPUs (Intel Xeon).", "Together these used 60 vCPU-minutes."]}}